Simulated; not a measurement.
{"formula": "Ru2MnGa", "space_group": "Fm-3m", "property": "relaxed structure and ground state", "method": {"name": "PBEsol", "program": "VASP 6.6.1", "in_general": "The crystal is relaxed with density functional theory in VASP, a plane-wave PAW code, using PBEsol, a GGA functional, with spin. DFT starts from a learned potential's guess (PET-MAD or PET-OMat) where that lies near the starting structure, and from the starting structure too where the guess goes far. A few collinear magnetic orders are tried wherever a moment survives, and the relaxation keeps the starting symmetry unless such an order lowers it. All this is at 0 K, for perfectly ordered crystals, without zero-point energy, spin–orbit coupling, a Hubbard U or long-range dispersion forces. VASP gives the energies, forces and stresses, and our own optimiser moves the atoms and the cell, with the stress corrected for the finite cutoff."}, "structure": {"cell": {"a": 5.914}, "sites": [["Ru", "8c", 0.25, 0.25, 0.25], ["Mn", "4a", 0, 0, 0], ["Ga", "4b", 0.5, 0.5, 0.5]], "relaxed_in": "PBEsol", "starting_structure": "a calculated one from the Materials Cloud three-dimensional crystals database, as copied in the data set Massive Atomic Diversity", "before_relaxation": {"space_group": "Fm-3m", "cell": {"a": 5.913}, "sites": [["Ru", "8c", 0.25, 0.25, 0.25], ["Mn", "4a", 0, 0, 0], ["Ga", "4b", 0.5, 0.5, 0.5]]}}, "values": {"volume_Å3_per_atom": 12.93, "density_g_per_cm3": 10.5, "formation_energy_eV_per_atom": -0.219, "band_gap_eV": 0.0, "magnetic_order": "antiferromagnetic", "net_spin_moment_μB_per_formula_unit": 0.0, "largest_atomic_spin_moment_μB": 2.46}, "notes_on_the_results": {"notes": ["Relaxed Ru₂MnGa: space group Fm-3m, 4 atoms in the primitive cell, 12.93 Å³ per atom, 10.50 g/cm³", "Neighbours: Ru has 4 Mn at 2.56 Å, 4 Ga at 2.56 Å and 6 Ru at 2.96 Å. Mn has 8 Ru at 2.56 Å and 6 Ga at 2.96 Å. Ga has 8 Ru at 2.56 Å and 6 Mn at 2.96 Å.", "Formation energy: −0.219 eV per atom, from hcp Ru (space group P6_3/mmc), α-Mn (space group I-43m, taken as ferrimagnetic, unlike the real metal) and α-Ga (space group Cmce).", "Magnetism: antiferromagnetic, with no net moment. Spins are opposed in half of the Mn–Mn pairs at 4.18 Å and in all at 5.91 Å. The spins form alternating (111) layers, 3.4 Å apart. The moments within atomic spheres, whose radii are about 0.4 of each atom's shortest bond and so grow with it, are Mn ±2.46 μB.", "This is the lowest state found from eight collinear starts. On the structure relaxed from parallel spins, rougher runs with fewer k-points give the states these energies in meV per Mn, by the share of Mn–Mn pairs that are opposed: this order (half at 4.18 Å and all at 5.91 Å), −40; 2/3 at 4.18 Å and 1/3 at 5.91 Å, −25; 2/3 at 4.18 Å and none at 5.91 Å, −19.2; parallel, 0. With each relaxed and with the full k-points, this state lies 40 meV per Mn below parallel spins. The list leaves out the state without moments, which lies at +824.", "Band gap (PBEsol): none, so it is a metal. The density of states at the Fermi level, averaged over about 0.1 eV, is 0.35 per eV per atom."]}, "run_times": {"this_calculation": ["VASP, PBEsol single point, 12 runs: from 11 s (4 atoms, 432 k-points, light settings) to 1.8 min (8 atoms, 500 k-points, spin-polarised) on 16 vCPUs, summing to 8.0 min.", "VASP, PBEsol single point (16 atoms, 128 k-points, spin-polarised, light settings): 98 s on 32 vCPUs (AMD EPYC).", "The learned potential PET-OMat, finite-difference Hessian to precondition DFT's relaxation, 3 runs: from 10 s (8 atoms) to 12 s (4 atoms) on 4 vCPUs (AMD EPYC), summing to 33 s.", "VASP, PBEsol relaxation, 3 runs (spin-polarised, 3 steps): from 51 s (4 atoms, 7×7×7 k-mesh) to 4.5 min (8 atoms, 500 k-points) on 16 vCPUs (AMD EPYC), summing to 6.9 min.", "VASP, PBEsol single point with band energies (8 atoms, 500 k-points, bands at 150 k-points, spin-polarised): 6.1 min on 16 vCPUs (AMD EPYC).", "Together these used 6.5 vCPU-hours."]}}